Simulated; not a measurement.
{"formula": "CoIrAl2", "space_group": "Fm-3m", "property": "orbital make-up of the electronic states", "method": {"name": "r²SCAN, with Löwdin's projections of the states", "program": "our DFT code", "known_error": "In our tests on 61 crystals, our DFT code and VASP agreed within 0.05 eV on a centre and 1 point on a share nine times in ten, but another choice of orbitals often changes a share by 10 to 60% of itself, and typically moves a centre by 0.1 eV, or by 0.3 for an early metal's d and 0.7 for a metal's p."}, "notes": ["Our DFT code projects the states on free atoms' orbitals, made orthogonal by Löwdin's method, and our own script averages over energy, so counts and shares are approximate.", "A shell's centre is the mean energy of the middle 80% of its filled states, over all its element's atoms, and its marks are the means around their 10% and 90% points. Its count includes its share of the bonds, so a formally empty shell has one too.", "Energies are from the Fermi level, and states are counted down to −12 eV, or −17 for Al 3p. A shell may have gaps between its marks, so its centre is a mean and needn't be a level. Weight in a distant band can pull a mark far out, and the centre too.", "Densities of states are of both spins, and are converged to about 5%, except beside narrow peaks and in dips. Those at the Fermi level are averaged over about 0.1 eV, so beside a steep edge they take in its tail.", "The rest of the states lies in shells that aren't named, such as most elements' outer s, or in no orbital, as between the atoms. Most metals' empty p shells aren't projected on, so their neighbours' counts and shares take in part of that weight.", "These states are calculated without spin–orbit coupling, which would split Ir 5d.", "The remaining notes are on the crystal's structure and ground state.", "r²SCAN can give a metal moments that are too large, or that the real one lacks, and can choose the wrong order."], "values": {"filled_shells": {"Co 3d": {"electrons_per_atom": 8.0, "centre_eV": -1.87, "lower_mark_eV": -4.1, "upper_mark_eV": -0.9}, "Ir 5d": {"electrons_per_atom": 8.3, "centre_eV": -3.64, "lower_mark_eV": -6.0, "upper_mark_eV": -1.5}, "Al 3p": {"electrons_per_atom": 2.2, "centre_eV": -4.71, "lower_mark_eV": -8.6, "upper_mark_eV": -1.4}}, "states_at_the_fermi_level_per_eV_per_atom": 0.23, "mean_states_per_eV_per_atom_in_ranges_from_the_fermi_level": {"−1.5 to 0 eV": 0.77, "−0.3 to 0 eV": 0.22, "0 to 0.3 eV": 0.22, "0 to 1.5 eV": 0.33}, "shares_at_the_fermi_level_percent": {"Co 3d": 37, "Ir 5d": 25, "Al 3p": 23, "the rest": 14}, "states_at_the_fermi_level_per_eV_per_atom_of_its_element": {"Co 3d": 0.34, "Ir 5d": 0.23, "Al 3p": 0.11}}, "structure": {"cell": {"a": 5.865}, "sites": [["Co", "4a", 0, 0, 0], ["Ir", "4b", 0.5, 0.5, 0.5], ["Al", "8c", 0.25, 0.25, 0.25]], "relaxed_in": "r²SCAN", "starting_structure": "a calculated one from the Materials Project"}, "ground_state": {"method": "r²SCAN", "program": "our DFT code", "energy_above_hull_meV_per_atom": 0, "magnetic_order": "antiferromagnetic"}, "notes_on_the_results": {"notes": ["Within 1.5 eV of the Fermi level the density of states, per eV and atom and averaged over about 0.1 eV, is highest (1.37) at the lower end of that range. Within 1.5 eV of the Fermi level it is lowest (0.21) at +0.35 eV."]}, "run_times": {"this_property": ["Our DFT code, r²SCAN single point with density of states (8 atoms, 486 k-points, 2,816-point k-mesh for the density of states, spin-polarised): 28 s on 16 vCPUs (AMD EPYC)."]}}